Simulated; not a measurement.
{"formula": "Hf6Co2N", "space_group": "P2_1/c", "property": "plasma frequency and Fermi velocity", "method": {"name": "r²SCAN", "program": "The DFT code and BoltzTraP2 26.3.1", "known_error": "In our tests on 28 metals, its plasma frequencies missed the measured ones by 13% in the median and were mostly too high, most of all in the magnets Fe and FeSn, at 1.7 and 2.6 times the measured."}, "notes": ["BoltzTraP2 interpolated the bands from 1410 irreducible k-points. The sums over the Fermi surface are at 300 K, without spin–orbit coupling. The plasma frequency is Drude's, unscreened. All electrons are taken to have one mean free path λ, which isn't calculated. Correlations that make electrons heavier are left out."], "structure": {"cell": {"a": 5.728, "b": 6.201, "c": 10.341, "beta": 121.87}, "sites": [["Hf", "4e", 0.1078, 0.0323, 0.244], ["Hf", "4e", 0.2403, 0.6825, 0.0609], ["Hf", "4e", 0.3776, 0.1815, 0.063], ["Co", "4e", 0.3111, 0.1025, 0.7566], ["N", "2a", 0, 0, 0]], "relaxed_in": "r²SCAN", "starting_structure": "a calculated one from the Alexandria database"}, "values": {"plasma_frequency_eV": 1.59, "rms_fermi_velocity_1e5_m_per_s": 1.44, "resistivity_times_mean_free_path_1e-16_ohm_m2": 30.4, "lowest_plasma_frequency_eV": 1.26, "highest_plasma_frequency_eV": 1.91, "resistivity_times_mean_free_path_along_best_axis_1e-16_ohm_m2": 21.4, "resistivity_times_mean_free_path_along_worst_axis_1e-16_ohm_m2": 44.1}, "ground_state": {"method": "r²SCAN", "program": "dft", "energy_above_hull_meV_per_atom": 64, "magnetic_order": "none"}, "notes_on_the_results": {"notes": ["The plasma frequency is 1.91 eV along b, 1.54 at 28° from the normal to the bc plane and 1.26 at 8° from [10−1], with a root mean square of 1.59. On their own k-mesh, these sums have 0.81 states per eV and atom at the Fermi level.", "The resistivity times λ is 21.4 × 10⁻¹⁶ Ω m² along b, 34.2 at 19° from [101] and 44.1 at 17° from [10−1], with a harmonic mean of 30.4."]}, "run_times": {"this_property": ["r²SCAN single point with band energies, 8 runs (18 atoms, 150 k-points): from 65 s (bands at 77 k-points) to 3.5 min (bands at 705 k-points) on 16 vCPUs (Intel Xeon), summing to 21 min.", "BoltzTraP2, band interpolation and Boltzmann transport, 4 runs (18 atoms): from 3 s (9 bands, 77 irreducible k-points) to 9 s (10 bands, 1,410 irreducible k-points) on 4 vCPUs (AMD EPYC), summing to 21 s.", "Together these used 5.5 vCPU-hours."]}}